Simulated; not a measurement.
{"formula": "V4Cr3Fe2", "space_group": "P-3m1", "property": "electric field gradients and quadrupole couplings", "method": {"name": "r²SCAN", "program": "dft", "known_error": "In our tests on 74 crystals, none a known magnet or with a U, 83 quadrupole couplings lay typically 10% from the measured ones, but small ones can be far off, and in four salts with nearly degenerate d orbitals Fe's Mössbauer splittings were mostly 1.6 to 3 times too large."}, "notes": ["The gradients are for atoms at rest. Vzz is the tensor's principal value of largest size. A coupling is the size of eQVzz/h, for the isotope's tabulated quadrupole moment Q (Stone, IAEA, INDC(NDS)-0833, 2021). A site's number counts its element's sites in the structure's order.", "The gradients are those of the magnetic state, whose order, uneven filling of the orbitals or slight distortion can give a site a gradient or an asymmetry that the structure's symmetry forbids. Where it makes a site's atoms differ, the largest is given. An NQR line leaves out the hyperfine field of that order, which would split it.", "The remaining notes are on the crystal's structure and ground state.", "r²SCAN puts the magnetic metals Cr, Fe and Co too low in energy beside many of their compounds, so one that has been made can seem unstable, most of all where that element is among its competing phases.", "r²SCAN can give a metal moments that are too large, or that the real one lacks, and can choose the wrong order."], "caution": "Some of these results are doubtful; see the notes after them.", "structure": {"cell": {"a": 4.156, "c": 7.664}, "sites": [["V", "2c", 0, 0, 0.3315], ["V", "2d", "1/3", "2/3", 0.1089], ["Cr", "1a", 0, 0, 0], ["Cr", "2d", "1/3", "2/3", 0.4417], ["Fe", "2d", "1/3", "2/3", 0.779]], "relaxed_in": "r²SCAN", "starting_structure": "a calculated one from the Alexandria database"}, "values": {"sites": {"V1": {"Vzz_1e21_V_per_m2": 0.09, "asymmetry": 0.0, "Vzz_axis": "along c (along its bonds to Cr and V)", "isotope": "51V", "quadrupole_coupling_size_MHz": 0.107, "highest_NQR_line_MHz": 0.023}, "V2": {"Vzz_1e21_V_per_m2": -0.55, "asymmetry": 0.0, "Vzz_axis": "along c (along its bonds to Cr and Fe)", "isotope": "51V", "quadrupole_coupling_size_MHz": 0.694, "highest_NQR_line_MHz": 0.149}, "Cr1": {"Vzz_1e21_V_per_m2": 0.13, "asymmetry": 0.0, "isotope": "53Cr", "quadrupole_coupling_size_MHz": 0.473, "highest_NQR_line_MHz": 0.237}, "Cr2": {"Vzz_1e21_V_per_m2": -0.11, "asymmetry": 0.0, "isotope": "53Cr", "quadrupole_coupling_size_MHz": 0.391, "highest_NQR_line_MHz": 0.195}, "Fe": {"Vzz_1e21_V_per_m2": 0.8, "asymmetry": 0.0}}}, "ground_state": {"method": "r²SCAN", "program": "dft", "energy_above_hull_meV_per_atom": 46, "magnetic_order": "antiferromagnetic"}, "notes_on_the_results": {"notes": ["By Löwdin's projections, V1's d orbitals hold 3.96 electrons, and dxy + dx²−y² − (dxz + dyz)/2 − dz² is −0.06, with z along the axis of Vzz; V2's d orbitals hold 3.92 electrons, and dxy + dx²−y² − (dxz + dyz)/2 − dz² is −0.04, with z along the axis of Vzz. These counts move charge from anions to cations, so they compare only between sites with like neighbours, and to about 0.03 electron. A positive imbalance makes Vzz more positive, but uneven p orbitals, which aren't counted, often outweigh it.", "At Cr1, Cr2 and Fe, a coarser mesh of k-points may change the gradient by up to a quarter, or by 0.04 × 10²¹ V/m² where it is small."]}, "run_times": {"this_property": ["r²SCAN single point with electric field gradients, 2 runs (18 atoms, spin-polarised): 61 s (972 k-points) and 87 s (576 k-points) on 16 vCPUs (Intel Xeon).", "r²SCAN single point (18 atoms, 576 k-points, spin-polarised): 55 s on 16 vCPUs (Intel Xeon).", "Together these used 54 vCPU-minutes."]}}